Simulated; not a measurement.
{"formula": "Ag4ZrSe4", "space_group": "I-42m", "property": "Seebeck coefficient against doping and temperature", "of": {"carriers": "holes"}, "method": {"name": "Boltzmann equation at a constant relaxation time, on HSE06's bands with spin–orbit coupling, as our own script fitted them to its levels and r²SCAN's", "program": "The DFT code and BoltzTraP2 26.3.1", "known_error": "In our only tests with gaps over 1 eV in r²SCAN, on three oxides and TiCoSb, whose gaps reach 2.2 eV, it fell short of all 14 measured coefficients, typically by a third."}, "notes": ["BoltzTraP2 interpolated the bands from 133 k-points that symmetry leaves distinct, and misses further points near the edges by about 2 meV.", "Each mass is that of one parabolic band with as many holes and the same conductivity or Seebeck coefficient.", "The values without an axis are for grains of all orientations side by side.", "While one sign of carrier conducts, the coefficient depends on how the relaxation time changes with energy, and not on its length. The second set of values has scattering in proportion to the density of states, which in doped crystals missed measurements by more, nearly always falling short, and sometimes had the wrong sign.", "Doping only moves the Fermi level in the static crystal's bands, which is crude at 10²¹ per cm³. Phonon drag and polarons are left out, and whether the crystal can be so doped or so heated isn't calculated.", "The remaining notes are on the crystal's structure and ground state.", "r²SCAN+rVV10 puts Cu's and Ag's filled d levels too high, so such a compound's gap is typically 0.6 to 1.1 eV too narrow, and can close."], "caution": "Some of these results are doubtful; see the notes after them.", "structure": {"cell": {"a": 6.235, "c": 11.824}, "sites": [["Ag", "4c", 0, 0.5, 0], ["Ag", "4e", 0, 0, 0.2642], ["Zr", "2a", 0, 0, 0], ["Se", "8i", 0.2375, 0.2375, 0.1251]], "relaxed_in": "r²SCAN+rVV10", "starting_structure": "a calculated one from the Alexandria database"}, "values": {"net_doping_per_cm3": [1e+18, 1e+19, 1e+20, 1e+21], "seebeck_coefficient_microvolt_per_K": {"300 K": [582, 385, 202, 77], "600 K": [692, 494, 300, 131], "900 K": [746, 548, 352, 166]}, "seebeck_coefficient_with_scattering_by_density_of_states_microvolt_per_K": {"300 K": [497, 303, 132, 32], "600 K": [613, 415, 225, 72], "900 K": [676, 478, 282, 107]}, "seebeck_coefficient_by_axis_microvolt_per_K": {"a": {"300 K": [584, 387, 203, 70], "600 K": [686, 488, 294, 123], "900 K": [740, 542, 345, 159]}, "c": {"300 K": [568, 372, 196, 132], "600 K": [733, 535, 345, 177], "900 K": [786, 588, 391, 196]}}, "conductivity_over_relaxation_time_1e18_per_ohm_m_s": {"300 K": [0.024, 0.24, 2.2, 17], "600 K": [0.019, 0.19, 1.8, 16], "900 K": [0.016, 0.16, 1.5, 14]}, "conductivity_over_relaxation_time_by_axis_1e18_per_ohm_m_s": {"a": {"300 K": [0.032, 0.32, 3.0, 23], "600 K": [0.025, 0.25, 2.4, 20], "900 K": [0.02, 0.2, 2.0, 17]}, "c": {"300 K": [0.0075, 0.073, 0.64, 6.3], "600 K": [0.0066, 0.066, 0.66, 7.3], "900 K": [0.0068, 0.068, 0.68, 6.9]}}, "fermi_level_below_the_valence_band_top_eV": {"300 K": [-0.11, -0.05, 0.02, 0.14], "600 K": [-0.28, -0.16, -0.04, 0.12], "900 K": [-0.49, -0.31, -0.13, 0.08]}, "conductivity_mass_in_electron_masses": {"300 K": [1.2, 1.2, 1.3, 1.6], "600 K": [1.5, 1.5, 1.5, 1.8], "900 K": [1.8, 1.8, 1.8, 2.1]}, "seebeck_mass_in_electron_masses": {"300 K": [2.0, 2.0, 2.1, 2.7], "600 K": [2.3, 2.3, 2.4, 2.5], "900 K": [2.4, 2.4, 2.4, 2.4]}, "highest_power_factor_over_relaxation_time_1e10_W_per_m_K2_s": {"300 K": 10, "600 K": 27, "900 K": 38}, "doping_at_that_power_factor_per_cm3": {"300 K": 1e+21, "600 K": 8e+20, "900 K": 9e+20}, "seebeck_coefficient_at_that_power_factor_microvolt_per_K": {"300 K": 77, "600 K": 148, "900 K": 171}, "with_a_coefficient_of_at_least_100_microvolt_per_K": {"highest_power_factor_over_relaxation_time_1e10_W_per_m_K2_s": {"300 K": 10}, "doping_at_that_power_factor_per_cm3": {"300 K": 3e+20}, "seebeck_coefficient_at_that_power_factor_microvolt_per_K": {"300 K": 123}}, "gap_of_these_bands_eV": 1.9}, "ground_state": {"method": "r²SCAN+rVV10", "program": "dft", "energy_above_hull_meV_per_atom": 80, "magnetic_order": "none"}, "notes_on_the_results": {"notes": ["The bands are r²SCAN's, corrected by a fit to HSE06's own levels at 35 k-points. Near the edges the fit misses a point that is left out of it by about 3 meV, on average.", "The bands have a gap of 1.90 eV, against a gap of 1.35 eV in r²SCAN with spin–orbit coupling.", "Within 0.3 eV of their top, the valence bands have maxima at a point near k = (0.46, 0.46, 0) (4 valleys, in one spin–orbit branch) and at the zone-boundary point k = (0.5, 0.5, 0) (2 valleys, in one spin–orbit branch, 0.13 eV lower). Here k is in the reciprocal axes of the conventional cell. Valleys with a barrier of under 15 meV between them count as one. Where the coupling parts the spins, a valley that is named for a point may lie beside it.", "The highest power factor is sought among the dopings of 10¹⁷ to 10²¹ per cm³ that give the coefficient the carriers' own sign, and leave the Fermi level within 0.5 eV of the gap. At 300 K it is still rising at one of those limits. At 300 K its coefficient is under 100 μV/K in size, so the carriers' own conduction of heat would leave a poor thermoelectric."]}, "run_times": {"this_property": ["r²SCAN single point, 2 runs (9 atoms): 7 s (36 k-points) and 15 s (200 k-points) on 4 vCPUs (AMD EPYC).", "r²SCAN single point with band energies, 3 runs (9 atoms, 36 k-points): from 10 s (bands at 14 k-points) to 18 s (bands at 50 k-points) on 4 vCPUs (AMD EPYC), summing to 40 s.", "r²SCAN+SOC single point with band energies, 4 runs (9 atoms, 36 k-points): from 12 s (bands at 32 k-points) to 35 s (bands at 51 k-points) on 16 vCPUs (AMD EPYC), summing to 80 s.", "r²SCAN+SOC single point with band energies, 2 runs (9 atoms, 36 k-points): 27 s (bands at 5 k-points) and 41 s (bands at 12 k-points) on 4 vCPUs (Intel Xeon).", "Gaussian-process model of a hybrid's correction to the bands, 3 runs: 1 s each on 4 vCPUs (Intel Xeon), summing to 3 s.", "HSE06+SOC single point with band energies, 2 runs (9 atoms, 16 k-points, light settings): 1.9 min (bands at 18 k-points) and 2.0 min (bands at 12 k-points) on 16 vCPUs.", "BoltzTraP2, band interpolation and Boltzmann transport (9 atoms, 14 bands, 133 irreducible k-points): 6 s on 4 vCPUs (Intel Xeon).", "BoltzTraP2, band interpolation and search for valleys (9 atoms, 14 bands, 133 irreducible k-points): 2 s on 4 vCPUs (Intel Xeon).", "Together these used 94 vCPU-minutes."]}}